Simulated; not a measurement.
{"material": "ScRu on α-Ga₂O₃(0001)", "family": "contacts to zinc oxide and gallium oxide", "design": {"semiconductor": "alpha-Ga2O3", "face": "(0001)", "contact": "ScRu"}, "name": "ScRu on α-Ga₂O₃(0001)", "semiconductor": "alpha-Ga2O3", "semiconductor_face": "(0001)", "contact": "ScRu", "contact_structure": "relaxed from COD 1523180", "contact_space_group": "Pm-3m", "spin": "none, so any magnetic order is left out", "terminating_element": null, "segregated_element": null, "method": "Periodic cells of alternating semiconductor and contact, each with two interfaces and its own orientation of the contact, which takes the strain. The learned potential PET-MAD chose each cell's endings and arrangement. Our DFT code then relaxed all but the semiconductor's middle in r²SCAN (PAW, 480 eV). A barrier joins r²SCAN's Fermi level to the bulk's HSE06 band edges through the electrostatic potential in that middle, with spin–orbit coupling in the valence edge. It and the interface energy are means of the cell's two interfaces. The interface energy is against the bulk semiconductor and the strained contact, whose strain energy is the learned potential's, at the chemical potentials given, which are in the middle of any range that is left free, and against the pure element for any added atoms. That with no reservoir has each cell at the potentials that favour it least, of those that the two crystals allow. A relaxation has settled once its forces are under 0.12 eV/Å and the next step promises under 0.03 eV, or once they are under 0.35 eV/Å and two steps have gained under 0.03 eV.", "check_against_measurements": {"summary": "This method failed its comparison with measurements on such contacts. Against published electron barriers of 28 contacts on ZnO and β-Ga₂O₃, it was 0.57 eV off (root mean square), and 0.28 eV too low on average. The difference between two contacts was 0.75 eV off, which is worse than the 0.25 eV of predicting none, as it makes barriers vary with the metal far more than measured ones do. Compounds and interface energies are unchecked. That comparison came before the search was made to favour stoichiometric faces, and a rerun of most of its cases was still worse than predicting none. The calculated gaps of ZnO and β-Ga₂O₃ are only 2.50 and 4.19 eV, against a measured 3.35 (as quoted in Allen's thesis, University of Canterbury, 2008) and 4.88 (as quoted by Mock et al., Physical Review B 96, 245205, 2017), so hole barriers are probably too low. So these values are this method's, and aren't known to be a real contact's.", "properties": {}}, "notes": ["every interface is clean and at 0 K; the search lets the outer 3 to 4 Å of each crystal mix, which for a reactive metal can take up most or all of the contact, as that may be only 11 Å thick", "the search is short and can miss the lowest arrangement, and the barriers have no image lowering or band bending", "the k-mesh is shifted to leave out the zone's centre, so states at a band's very edge aren't sampled; a negative barrier means that the Fermi level lies in the band, and its size is rough", "VASP supplied the band edges' small steps from the k-mesh to the true extrema, and the spin–orbit shift", "in choosing the cells, any more or less O than a stoichiometric face has was priced at whichever end of the semiconductor's range of chemical potentials favours it least"], "caution": "Some of these results are doubtful; see the notes after them.", "electron_barrier_eV": -0.19, "hole_barrier_eV": 4.81, "hse06_band_gap_eV": 4.62, "interface_energy_J_per_m2": -1.03, "interface_energy_with_no_reservoir_J_per_m2": -0.38, "values_are": "means over the cells", "cells_without_a_result": 0, "barrier_standard_error_eV": 1.23, "barrier_standard_error_is": "from the difference between a cell's two interfaces", "chemical_potentials_against_the_elements_eV": {"Ga": -2.59, "O": -1.72, "Sc": -0.58, "Ru": -0.58}, "cells": [{"contact_face": "(111)", "contact_strains_percent": [-4.4, -4.4], "area_angstrom2": 64.5, "formula": "Ga66O100Ru24Sc30", "electron_barrier_eV": -0.19, "hole_barrier_eV": 4.81, "interface_energy_J_per_m2": -1.03, "rough_electron_barriers_at_the_semiconductors_upper_and_lower_faces_from_the_field_in_its_middle_eV": [1.04, -1.42], "k_mesh": [4, 4, 1], "largest_force_eV_per_angstrom": 0.076, "relaxation_settled": true, "thickest_mixed_layer_angstrom": 3.6, "contact_atoms": 54, "contact_atoms_over_3.6_angstrom_from_the_semiconductors": 25, "structure_from_the_learned_potential": {"lattice_angstrom": [[0.0, 8.633, 0.0], [-7.476, -4.317, 0.0], [-0.986, 2.301, 39.435]], "species": ["Ru", "Ru", "Ru", "Ru", "Sc", "Sc", "Sc", "Sc", "Ru", "Ru", "Ru", "Ga", "Ru", "Ga", "Sc", "Sc", "Sc", "Sc", "Sc", "Ga", "O", "O", "O", "O", "O", "O", "O", "O", "Sc", "O", "Ga", "Ga", "Ga", "Ga", "Ga", "Ga", "O", "O", "O", "O", "O", "O", "O", "O", "O", "Ga", "Ga", "Ga", "Ga", "Ga", "Ga", "O", "O", "O", "O", "O", "O", "O", "O", "O", "Ga", "Ga", "Ga", "Ga", "Ga", "Ga", "O", "O", "O", "O", "O", "O", "O", "O", "O", "Ga", "Ga", "Ga", "Ga", "Ga", "Ga", "O", "O", "O", "O", "O", "O", "O", "O", "O", "Ga", "Ga", "Ga", "Ga", "Ga", "Ga", "O", "O", "O", "O", "O", "O", "O", "O", "O", "Ga", "Ga", "Ga", "Ga", "Ga", "Ga", "O", "O", "O", "O", "O", "O", "O", "O", "O", "Ga", "Ga", "Ga", "Ga", "Ga", "Ga", "O", "O", "O", "O", "O", "O", "O", "O", "O", "Ga", "Ga", "Ga", "Ga", "Ga", "Ga", "O", "O", "O", "O", "O", "O", "O", "O", "O", "Ga", "Ga", "Ga", "Ga", "Ga", "Ga", "O", "O", "O", "O", "O", "O", "O", "O", "O", "Ga", "Ga", "Ga", "Ga", "Ga", "Ga", "O", "O", "O", "O", "O", "O", "O", "O", "O", "Ga", "Ga", "Sc", "Sc", "Sc", "Sc", "O", "Ga", "Ru", "Ru", "Ru", "Ru", "Sc", "Sc", "Sc", "Sc", "Ru", "Ru", "Ru", "Ru", "Sc", "Sc", "Sc", "Sc", "Ru", "Ru", "Ru", "Ru", "Sc", "Sc", "Sc", "Sc", "Ru", "Ru", "Ru", "Ru", "Sc", "Sc", "Sc", "Sc"], "cartesian_positions_angstrom": [[-0.675, 7.512, -17.103], [-4.351, 1.077, -16.96], [-0.664, 3.178, -16.943], [-4.392, 5.334, -16.839], [-6.896, 1.035, -16.25], [-6.907, -3.236, -16.101], [-3.197, -1.142, -16.013], [-2.99, 3.227, -15.684], [-5.558, 3.164, -15.116], [-5.836, -0.981, -15.008], [-1.918, 0.821, -14.957], [-0.465, 7.5, -14.674], [-1.979, 5.408, -14.567], [-4.386, 0.999, -14.375], [-4.812, -2.716, -13.771], [-7.174, 0.713, -13.299], [-0.496, 1.728, -13.102], [-2.208, 7.237, -12.623], [-5.506, 3.277, -12.572], [-2.474, 4.315, -12.332], [-6.282, -3.349, -12.157], [-7.073, 2.371, -11.898], [-4.166, -1.742, -11.812], [-1.533, 2.683, -11.419], [-6.98, -0.151, -11.368], [-4.305, 1.712, -11.265], [-4.112, 4.131, -11.233], [-1.922, -0.147, -11.132], [-5.01, -0.126, -11.049], [-1.911, 5.788, -11.055], [-5.084, 5.611, -10.608], [-2.548, 1.432, -10.442], [-0.143, 5.765, -10.376], [-0.214, 2.94, -9.94], [-2.49, 7.132, -9.751], [-4.865, 2.85, -9.743], [-5.839, -1.542, -9.474], [-3.581, -0.013, -9.262], [-5.835, 4.374, -9.21], [-5.966, 1.383, -9.162], [-1.021, 1.425, -9.053], [-3.586, 5.744, -8.981], [-0.813, 4.442, -8.976], [-0.758, 7.058, -8.976], [-3.184, 2.709, -8.96], [-0.01, 0.027, -8.204], [-2.519, 4.349, -8.125], [-5.045, -0.001, -8.063], [-4.953, 5.721, -7.572], [-0.054, 5.78, -7.535], [-2.463, 1.516, -7.489], [-6.711, -2.965, -6.895], [-1.554, -0.005, -6.837], [-6.526, 0.005, -6.815], [-4.233, 1.315, -6.803], [-4.269, -1.31, -6.8], [-6.708, 3.023, -6.807], [-4.028, 4.272, -6.798], [-1.783, 5.652, -6.765], [-1.712, 3.051, -6.736], [0.014, 2.867, -5.899], [-2.516, -1.424, -5.898], [-4.996, 2.874, -5.892], [-4.989, 0.001, -5.26], [-7.478, -4.339, -5.314], [-2.483, 4.317, -5.27], [-3.244, -0.119, -4.545], [-0.763, 1.552, -4.567], [-3.472, 2.865, -4.533], [-5.741, 4.202, -4.55], [-3.27, 5.89, -4.542], [-5.964, -1.455, -4.549], [-0.737, 4.194, -4.526], [-5.758, 1.571, -4.546], [-0.983, 7.182, -4.548], [-2.492, 1.439, -3.657], [-4.984, -2.878, -3.657], [0.0, 5.755, -3.657], [0.0, 2.878, -3.064], [-2.492, -1.439, -3.064], [-4.984, 2.878, -3.064], [-6.72, 0.128, -2.24], [-1.736, 2.75, -2.24], [-6.498, -2.878, -2.24], [-1.736, 0.128, -2.24], [-4.228, -1.567, -2.24], [-1.513, 5.755, -2.24], [-4.228, 4.445, -2.24], [-6.72, 2.75, -2.24], [-4.005, 1.439, -2.24], [-4.984, 0.0, -1.417], [-7.476, -4.316, -1.417], [-2.492, 4.316, -1.417], [-2.492, 1.439, -0.823], [-4.984, 5.755, -0.823], [-7.476, 1.439, -0.823], [-0.757, 1.311, 0.0], [-5.741, -1.311, 0.0], [-0.979, 4.316, 0.0], [-3.249, 5.627, 0.0], [-0.757, 7.322, 0.0], [-3.471, 0.0, 0.0], [-5.741, 1.311, 0.0], [-3.249, 3.006, 0.0], [-5.963, 4.316, 0.0], [0.0, 2.878, 0.823], [-2.492, -1.439, 0.823], [-4.984, 2.878, 0.823], [-4.984, 0.0, 1.417], [-7.476, -4.316, 1.417], [-2.492, 4.316, 1.417], [-4.228, 1.567, 2.24], [-6.72, -0.128, 2.24], [-4.005, -1.439, 2.24], [-6.72, -2.75, 2.24], [-1.736, -0.128, 2.24], [-6.498, 2.878, 2.24], [-1.736, 5.884, 2.24], [-4.228, 4.188, 2.24], [-1.513, 2.878, 2.24], [-2.492, 1.439, 3.064], [-4.984, -2.878, 3.064], [0.0, 5.755, 3.064], [0.0, 2.878, 3.657], [-2.492, -1.439, 3.657], [-4.984, 2.878, 3.657], [-5.743, -1.564, 4.504], [-3.243, 0.124, 4.502], [-5.964, 1.445, 4.504], [-0.762, 7.062, 4.507], [-5.737, 4.441, 4.502], [-0.976, 1.442, 4.504], [-3.253, 2.748, 4.502], [-0.756, 4.443, 4.508], [-3.469, 5.761, 4.504], [-4.983, 0.006, 5.291], [-7.474, -4.319, 5.295], [-2.497, 4.316, 5.296], [-2.485, 1.438, 5.89], [-4.985, -2.873, 5.889], [-0.007, 5.753, 5.897], [-4.216, 1.302, 6.736], [-6.713, -3.013, 6.741], [-1.743, 3.013, 6.748], [-4.007, 4.333, 6.751], [-1.511, -0.001, 6.755], [-6.504, -0.0, 6.757], [-6.727, 2.998, 6.759], [-4.23, -1.322, 6.765], [-1.738, 5.636, 6.774], [-4.974, 2.874, 7.512], [-0.006, 2.864, 7.525], [-2.494, -1.427, 7.561], [-4.976, -0.015, 8.124], [-0.012, -0.003, 8.133], [-2.497, 4.335, 8.139], [-5.704, 1.563, 8.965], [-0.767, 1.57, 8.961], [-3.478, 2.907, 8.98], [-5.762, 4.205, 8.997], [-3.253, -0.136, 9.0], [-5.975, -1.43, 9.013], [-0.777, 4.226, 9.023], [-0.984, 7.177, 9.037], [-3.256, 5.869, 9.08], [-7.411, 1.444, 9.757], [-2.499, 1.445, 9.799], [-5.022, -2.869, 9.813], [-4.973, 2.913, 10.331], [-0.044, 2.9, 10.355], [-2.507, 7.174, 10.413], [-6.696, 2.719, 11.175], [-1.75, 2.714, 11.175], [-3.98, 1.529, 11.225], [-6.749, 0.135, 11.24], [-1.769, 0.094, 11.241], [-6.636, -2.842, 11.278], [-4.253, -1.492, 11.293], [-4.399, 4.483, 11.322], [-1.614, 5.847, 11.539], [-0.028, 8.561, 12.046], [-4.976, 0.139, 12.052], [-2.598, 4.261, 12.171], [-5.186, -2.649, 12.756], [-7.412, 1.533, 12.766], [-2.382, 1.331, 12.839], [-1.829, 3.099, 13.681], [-5.222, 3.103, 14.141], [-0.161, 7.942, 14.442], [-4.691, 0.59, 14.459], [-7.457, -0.807, 14.558], [-4.216, 5.341, 14.861], [-2.732, -1.035, 15.289], [-2.742, 3.269, 15.497], [-6.7, -3.03, 15.634], [-6.777, 1.311, 15.776], [-5.303, -0.945, 16.478], [-1.687, 5.523, 16.534], [-1.676, 1.111, 16.516], [-5.375, 3.348, 16.658], [-0.396, 3.351, 17.56], [-4.107, 1.155, 17.542], [-0.442, 7.698, 17.612], [-4.103, 5.507, 17.575], [-6.622, 1.178, 18.543], [-2.878, 3.332, 18.501], [-6.624, -3.115, 18.514], [-2.902, -0.977, 18.492], [-1.654, 1.192, 19.504], [-5.371, -0.981, 19.488], [-1.653, 5.497, 19.508], [-5.365, 3.342, 19.496], [-0.398, 3.338, 20.482], [-4.13, 1.173, 20.482], [-0.4, 7.658, 20.467], [-4.127, 5.502, 20.505], [-2.952, -1.017, 21.456], [-6.55, -3.104, 21.443], [-2.92, 3.372, 21.458], [-6.6, 1.163, 21.397]]}, "structure_relaxed_in_r2scan": {"lattice_angstrom": [[0.0, 8.633, 0.0], [-7.476, -4.317, 0.0], [-0.969, 2.287, 39.407]], "species": ["Ru", "Ru", "Ru", "Ru", "Sc", "Sc", "Sc", "Sc", "Ru", "Ru", "Ru", "Ga", "Ru", "Ga", "Sc", "Sc", "Sc", "Sc", "Sc", "Ga", "O", "O", "O", "O", "O", "O", "O", "O", "Sc", "O", "Ga", "Ga", "Ga", "Ga", "Ga", "Ga", "O", "O", "O", "O", "O", "O", "O", "O", "O", "Ga", "Ga", "Ga", "Ga", "Ga", "Ga", "O", "O", "O", "O", "O", "O", "O", "O", "O", "Ga", "Ga", "Ga", "Ga", "Ga", "Ga", "O", "O", "O", "O", "O", "O", "O", "O", "O", "Ga", "Ga", "Ga", "Ga", "Ga", "Ga", "O", "O", "O", "O", "O", "O", "O", "O", "O", "Ga", "Ga", "Ga", "Ga", "Ga", "Ga", "O", "O", "O", "O", "O", "O", "O", "O", "O", "Ga", "Ga", "Ga", "Ga", "Ga", "Ga", "O", "O", "O", "O", "O", "O", "O", "O", "O", "Ga", "Ga", "Ga", "Ga", "Ga", "Ga", "O", "O", "O", "O", "O", "O", "O", "O", "O", "Ga", "Ga", "Ga", "Ga", "Ga", "Ga", "O", "O", "O", "O", "O", "O", "O", "O", "O", "Ga", "Ga", "Ga", "Ga", "Ga", "Ga", "O", "O", "O", "O", "O", "O", "O", "O", "O", "Ga", "Ga", "Ga", "Ga", "Ga", "Ga", "O", "O", "O", "O", "O", "O", "O", "O", "O", "Ga", "Ga", "Sc", "Sc", "Sc", "Sc", "O", "Ga", "Ru", "Ru", "Ru", "Ru", "Sc", "Sc", "Sc", "Sc", "Ru", "Ru", "Ru", "Ru", "Sc", "Sc", "Sc", "Sc", "Ru", "Ru", "Ru", "Ru", "Sc", "Sc", "Sc", "Sc", "Ru", "Ru", "Ru", "Ru", "Sc", "Sc", "Sc", "Sc"], "cartesian_positions_angstrom": [[-0.667, 7.481, -17.15], [-4.363, 1.017, -16.983], [-0.642, 3.112, -16.933], [-4.385, 5.309, -16.876], [-6.893, 1.06, -16.266], [-6.879, -3.325, -16.168], [-3.191, -1.173, -16.043], [-2.993, 3.131, -15.706], [-5.506, 3.158, -15.127], [-5.976, -1.007, -15.064], [-1.916, 0.77, -14.992], [-0.434, 7.469, -14.696], [-1.991, 5.347, -14.53], [-4.394, 0.91, -14.364], [-4.837, -2.672, -13.796], [-7.136, 0.781, -13.277], [-0.492, 1.842, -13.219], [-2.222, 7.269, -12.694], [-5.482, 3.326, -12.592], [-2.473, 4.347, -12.326], [-6.3, -3.303, -12.183], [-7.001, 2.408, -11.844], [-4.17, -1.755, -11.805], [-1.495, 2.675, -11.398], [-6.95, -0.11, -11.338], [-4.278, 1.725, -11.205], [-4.123, 4.153, -11.182], [-1.991, -0.182, -11.113], [-4.976, -0.118, -11.073], [-1.884, 5.805, -11.053], [-5.144, 5.627, -10.648], [-2.519, 1.434, -10.453], [-0.129, 5.791, -10.368], [-0.207, 2.962, -9.96], [-2.497, 7.126, -9.772], [-4.848, 2.874, -9.751], [-5.836, -1.539, -9.46], [-3.561, -0.006, -9.199], [-5.818, 4.402, -9.156], [-5.972, 1.42, -9.101], [-1.022, 1.437, -9.034], [-3.557, 5.758, -8.938], [-0.796, 4.445, -8.952], [-0.765, 7.068, -8.95], [-3.188, 2.722, -8.919], [-0.018, 0.035, -8.211], [-2.51, 4.357, -8.131], [-5.05, 0.0, -8.065], [-4.957, 5.716, -7.597], [-0.038, 5.787, -7.545], [-2.472, 1.51, -7.51], [-6.71, -2.974, -6.858], [-1.552, 0.007, -6.798], [-6.52, 0.008, -6.783], [-4.232, 1.307, -6.762], [-4.282, -1.316, -6.764], [-6.714, 3.025, -6.766], [-4.022, 4.291, -6.755], [-1.76, 5.644, -6.729], [-1.721, 3.038, -6.705], [0.01, 2.865, -5.905], [-2.518, -1.426, -5.909], [-4.992, 2.877, -5.895], [-4.987, -0.001, -5.274], [-7.481, -4.337, -5.324], [-2.484, 4.318, -5.285], [-3.249, -0.127, -4.51], [-0.755, 1.553, -4.528], [-3.476, 2.872, -4.499], [-5.746, 4.196, -4.514], [-3.261, 5.889, -4.507], [-5.97, -1.447, -4.514], [-0.744, 4.189, -4.493], [-5.749, 1.568, -4.51], [-0.985, 7.19, -4.512], [-2.492, 1.439, -3.657], [-4.984, -2.878, -3.657], [0.0, 5.755, -3.657], [0.0, 2.878, -3.064], [-2.492, -1.439, -3.064], [-4.984, 2.878, -3.064], [-6.72, 0.128, -2.24], [-1.736, 2.75, -2.24], [-6.498, -2.878, -2.24], [-1.736, 0.128, -2.24], [-4.228, -1.567, -2.24], [-1.513, 5.755, -2.24], [-4.228, 4.445, -2.24], [-6.72, 2.75, -2.24], [-4.005, 1.439, -2.24], [-4.984, 0.0, -1.417], [-7.476, -4.316, -1.417], [-2.492, 4.316, -1.417], [-2.492, 1.439, -0.823], [-4.984, 5.755, -0.823], [-7.476, 1.439, -0.823], [-0.757, 1.311, 0.0], [-5.741, -1.311, 0.0], [-0.979, 4.316, 0.0], [-3.249, 5.627, 0.0], [-0.757, 7.322, 0.0], [-3.471, 0.0, 0.0], [-5.741, 1.311, 0.0], [-3.249, 3.006, 0.0], [-5.963, 4.316, 0.0], [0.0, 2.878, 0.823], [-2.492, -1.439, 0.823], [-4.984, 2.878, 0.823], [-4.984, 0.0, 1.417], [-7.476, -4.316, 1.417], [-2.492, 4.316, 1.417], [-4.228, 1.567, 2.24], [-6.72, -0.128, 2.24], [-4.005, -1.439, 2.24], [-6.72, -2.75, 2.24], [-1.736, -0.128, 2.24], [-6.498, 2.878, 2.24], [-1.736, 5.884, 2.24], [-4.228, 4.188, 2.24], [-1.513, 2.878, 2.24], [-2.492, 1.439, 3.064], [-4.984, -2.878, 3.064], [0.0, 5.755, 3.064], [0.0, 2.878, 3.657], [-2.492, -1.439, 3.657], [-4.984, 2.878, 3.657], [-5.74, -1.56, 4.471], [-3.25, 0.128, 4.47], [-5.967, 1.441, 4.471], [-0.759, 7.067, 4.475], [-5.745, 4.446, 4.468], [-0.98, 1.438, 4.471], [-3.25, 2.754, 4.469], [-0.764, 4.449, 4.474], [-3.473, 5.758, 4.471], [-4.986, 0.009, 5.309], [-7.478, -4.316, 5.312], [-2.5, 4.32, 5.312], [-2.49, 1.443, 5.903], [-4.994, -2.866, 5.899], [-0.015, 5.757, 5.906], [-4.232, 1.315, 6.698], [-6.73, -2.999, 6.705], [-1.743, 3.022, 6.711], [-4.014, 4.333, 6.712], [-1.519, -0.002, 6.722], [-6.511, -0.0, 6.717], [-6.731, 3.01, 6.719], [-4.236, -1.308, 6.727], [-1.755, 5.644, 6.735], [-4.986, 2.885, 7.526], [-0.013, 2.874, 7.545], [-2.508, -1.42, 7.579], [-4.991, -0.003, 8.145], [-0.022, 0.008, 8.153], [-2.513, 4.35, 8.154], [-5.738, 1.579, 8.923], [-0.788, 1.582, 8.931], [-3.49, 2.908, 8.932], [-5.762, 4.227, 8.953], [-3.26, -0.118, 8.962], [-5.989, -1.423, 8.976], [-0.782, 4.239, 8.976], [-0.998, 7.183, 8.993], [-3.279, 5.894, 9.034], [-7.438, 1.458, 9.782], [-2.511, 1.461, 9.826], [-5.04, -2.851, 9.868], [-4.982, 2.935, 10.326], [-0.071, 2.925, 10.365], [-2.53, 7.186, 10.422], [-6.716, 2.756, 11.125], [-1.775, 2.752, 11.156], [-4.0, 1.528, 11.16], [-6.768, 0.164, 11.201], [-1.771, 0.112, 11.198], [-6.618, -2.819, 11.225], [-4.273, -1.481, 11.266], [-4.382, 4.489, 11.269], [-1.618, 5.836, 11.467], [-0.012, 8.61, 12.032], [-4.999, 0.173, 12.035], [-2.634, 4.283, 12.239], [-5.23, -2.534, 12.848], [-7.449, 1.593, 12.767], [-2.387, 1.302, 12.87], [-1.759, 3.059, 13.675], [-5.2, 3.132, 14.076], [-0.184, 7.951, 14.414], [-4.633, 0.68, 14.405], [-7.282, -0.855, 14.374], [-4.092, 5.28, 14.836], [-2.763, -1.036, 15.316], [-2.694, 3.236, 15.466], [-6.635, -3.079, 15.643], [-6.753, 1.26, 15.715], [-5.287, -0.995, 16.448], [-1.658, 5.527, 16.52], [-1.625, 1.08, 16.52], [-5.344, 3.295, 16.608], [-0.362, 3.318, 17.533], [-4.091, 1.105, 17.484], [-0.393, 7.65, 17.573], [-4.089, 5.456, 17.561], [-6.595, 1.132, 18.503], [-2.858, 3.29, 18.475], [-6.595, -3.161, 18.499], [-2.869, -1.026, 18.469], [-1.634, 1.139, 19.455], [-5.333, -1.012, 19.45], [-1.626, 5.456, 19.473], [-5.342, 3.284, 19.446], [-0.375, 3.29, 20.414], [-4.113, 1.122, 20.439], [-0.381, 7.612, 20.434], [-4.103, 5.443, 20.464], [-2.925, -1.078, 21.438], [-6.519, -3.156, 21.378], [-2.893, 3.313, 21.395], [-6.596, 1.123, 21.355]]}}], "notes_on_the_results": {"notes": ["in cell 1 one or more of the contact's atoms have at least four O neighbours, as in their oxide, which the mixed layer's thickness can miss; the barrier is that of this reacted interface", "at electron barriers under 0.27 eV the Fermi level is inside r²SCAN's own conduction band, whose electrons may hold the barrier up", "in its cell the two crystals have mixed, so the interface isn't abrupt: the barrier there is that of the mixed layer found, and not of the contact's own crystal and face, and the interface energy includes the heat of that reaction, as far as this thin cell and short search let it go", "the search could add or remove atoms at the chemical potentials given, as if from a reservoir, and the interface energy includes what that gained; had the two crystals been their only source, with pure elements left over, the same cells would give −0.38 J/m², or less if those elements reacted in turn"]}, "run_times": ["structure search with the learned potential PET-MAD (220 atoms): 863 s on 16 vCPUs (AMD EPYC).", "r²SCAN relaxation in our DFT code (220 atoms): 403 s on 16 vCPUs (AMD EPYC).", "r²SCAN single point in our DFT code (220 atoms): 373 s on 60 vCPUs (AMD EPYC)."]}